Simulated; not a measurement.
{"film": "amorphous ZnSnO₃", "guest": "Ca", "method": "Plane-wave PAW DFT in our DFT code, at Γ, in fixed periodic cells with one added atom of the guest. Many starts were proposed by a learned potential, and r²SCAN found every structure here, with a cutoff of 330 eV, coarse grids and a held total spin. Energies are single points at those structures, with a free spin and the program's search for lower electronic states, in r²SCAN, r²SCAN+rVV10 and PBEsol at 570 eV, and in HSE06 and DD-PBE0 at 510 eV. (The cutoffs are smooth, and the program's warnings quote their upper ends, 10% higher.) Another method may prefer another site, spin or path than r²SCAN's. DD-PBE0 is PBE0 with 1/ε∞ of exact exchange, here 0.24. A full shell with a wide gap was tested for a magnetic state only in r²SCAN. There is no spin–orbit coupling, and no thermal or zero-point term. A cell's highest filled and lowest empty Kohn–Sham levels are given where they lie at the guest, shifted for its images, which can put them outside the gap.", "cells": "The film is modelled by 6 periodic cells, with no surface, which were chosen from 8 for a low energy and a wide gap. First the learned potential PET-MAD-S 1.6 quenched them from the melt at a median rate of about 60 K/ps, with springs to keep hot anions from pairing. r²SCAN, in an earlier build of our DFT code, then aged each by keeping whichever of over 100 local disturbances lowered it, and r²SCAN+rVV10 relaxed it to zero stress. This record uses 2 of them.", "check_against_measurements": "We found no measured energy of solution or charge level to check these against. Ten ions' bonds in silica, two silicate glasses and As₂Se₃ were a mean of 3.7% from those in X-ray absorption, and mostly too long, which missed our mark of 3%. The measured ions have compensating charges nearby, which these lack, and six are in a glass of another composition.", "known_errors": "Cells scatter by a median 0.14 eV, and in 10 trials another seed's first search moved the stablest energy by a mean of 0.15 eV (each about 6% of a typical one), and at worst by 0.65 eV. In cells four times as large, 9 energies at charge +1 moved by a mean of 0.02 eV (about 1%), 16 at +2 by 0.10 eV (2%), and 10 at higher charges by 0.25 eV (5%), and at worst by 0.53 eV. About a tenth of charged sites have a potential that is centred away from the guest, and can be further off. VASP's r²SCAN, at the same structures, differed from 21 energies of solution by a mean of 0.04 eV (1.5%). A search twice as hard found a site over 0.1 eV lower for 16 of 81 charges, and ended that much higher for 3. Real films have rarer and deeper sites, and other defects, than a few small cells do, and their density may differ.", "film_alone": {"atoms_in_a_cell": {"O": 63, "Sn": 21, "Zn": 21}, "density_g_per_cm3": 6.42, "r²SCAN_permittivity_at_Γ_as_a_median_of_three_cells": {"static": 15.03, "optical": 4.12}, "gap_at_Γ_eV": {"r²SCAN": 1.27, "r²SCAN+rVV10": 1.23, "PBEsol": 0.72, "HSE06": 2.41, "DD-PBE0": 3.04}}, "definitions": "An energy of solution is that of moving one atom from its own crystal (fcc Ca, relaxed in each semilocal method on a dense mesh), or from the vacuum, to the lowest site found in a cell. Any electrons go to or from the middle of that method's gap. A real contact sets another Fermi level, and each eV higher adds the charge × 1 eV, so a negative energy needn't mean that the metal dissolves. A charge is the whole cell's, and needn't be the guest's oxidation state. Its images are corrected by Kumagai and Oba's scheme. Charges from 0 to +2 were tried. A learned potential relaxed over 100 starts in a cell, in its voids and its bonds, and at each charge r²SCAN relaxed the lowest few and some others. In cell 1 r²SCAN also started from low sites found there for Sr and Mg. In cell 2 r²SCAN also started from low sites found there for Zn and Mg. The guest replaces no atom, so a slow reaction with the film could end lower. A charge has values only if r²SCAN leaves no loose electron, hole or spin in the film in at least half of the cells, though the film's own bonds may take up or give a pair of electrons. A level under 0 or over the gap lies in a band. Two of the film's atoms count as bonded up to 0.33 Å over their covalent radii's sum, unless both are Si, Ge, B or P and they share two or more N, O or C neighbours. A bond is listed as broken or made only if their distance also changes by over 0.5 Å, and a metal's contacts with metals, Si or Ge aren't listed.", "stablest_charge_at_mid-gap": {"r²SCAN": "+2", "r²SCAN+rVV10": "+2", "PBEsol": "+2", "HSE06": "+2", "DD-PBE0": "+2"}, "its_mean_energy_of_solution_eV": {"from_its_crystal": {"r²SCAN": -6.22, "r²SCAN+rVV10": -6.48, "PBEsol": -6.31}, "from_the_free_atom": {"r²SCAN": -8.33, "r²SCAN+rVV10": -8.71, "PBEsol": -8.42, "HSE06": -8.32, "DD-PBE0": -8.37}}, "methods_agree_on": {"the_sign_from_its_crystal": true, "the_sign_from_the_free_atom": true}, "by_charge": {"+2": {"mean_from_its_crystal_eV": {"r²SCAN": -6.22, "r²SCAN+rVV10": -6.48, "PBEsol": -6.31}, "mean_from_the_free_atom_eV": {"r²SCAN": -8.33, "r²SCAN+rVV10": -8.71, "PBEsol": -8.42, "HSE06": -8.32, "DD-PBE0": -8.37}, "r²SCAN_lowest_sites": {"cell 1": {"from_its_crystal_eV": -5.87, "charge_correction_in_that_eV": 0.37, "film's_bonds_changed": {"broken": {"Zn–O": 3, "Sn–O": 2}, "made": {"Sn–O": 2, "Zn–O": 5}}, "neighbours_Å": "O 2.23, O 2.39, O 2.40, O 2.43, O 2.44, O 2.48, O 2.80, O 2.86", "guest's_Bader_charge_e": 1.62, "cell's_moment_μB": 0, "atoms_within_3.6_Å_of_the_guest_xyz": "O -1.02 1.83 -0.76; O -1.48 -1.87 -0.09; O 2.11 0.03 1.15; O 1.70 1.13 -1.32; O -0.51 -0.79 2.25; O 1.29 -1.92 -0.91; O -0.67 1.94 1.90; O -0.63 -0.89 -2.65; Zn 0.34 2.29 -2.10; Zn 2.37 -0.57 -2.03; Sn -0.49 -2.67 -1.65; Sn 1.43 -0.69 2.93; Zn -0.79 -3.08 1.28; Sn 2.98 1.71 0.11; Sn -1.69 0.63 3.05"}, "cell 2": {"from_its_crystal_eV": -6.57, "charge_correction_in_that_eV": 0.49, "film's_bonds_changed": "none", "neighbours_Å": "O 2.33, O 2.42, O 2.44, O 2.46, O 2.48, O 2.52, O 2.53, O 2.68, O 2.95", "guest's_Bader_charge_e": 1.6, "cell's_moment_μB": 0, "atoms_within_3.6_Å_of_the_guest_xyz": "O -0.13 2.32 -0.14; O -1.99 -0.44 1.29; O 0.97 -1.62 1.55; O -1.15 -2.13 -0.42; O 0.82 1.07 2.08; O 2.41 0.63 -0.36; O 0.71 0.86 -2.27; O -2.20 0.44 -1.46; Zn -0.87 -2.22 1.62; O 1.77 -1.98 -1.28; Sn 1.82 2.35 0.82; Sn -2.94 -1.18 -0.44; Zn -0.04 -2.57 -1.98; Zn -1.06 0.18 -3.11; Sn 2.40 -0.27 -2.27; Sn 0.48 2.82 -2.03"}}}}, "charges_with_no_value": {"0": "In r²SCAN an electron lies in the film, away from the guest, in most or all of the cells.", "+1": "In r²SCAN an electron lies in the film, away from the guest, in most or all of the cells."}, "run_times": ["the guest's starting places, by geometry alone, 2 runs: 4 to 6 s each on 4 vCPUs (AMD EPYC 9755).", "relaxations with a learned potential, and not DFT, 12 runs (106 atoms): 4 to 19 s each on one shared H100.", "relaxations at each charge, in r²SCAN at the searches' cutoff, in our DFT code, 2 runs (106 atoms): 32 to 47 s each on one H100.", "relaxations at each charge, in r²SCAN at the searches' cutoff, in our DFT code, 2 runs (106 atoms): 123 to 272 s each on 4 vCPUs (AMD EPYC 9755).", "relaxations of the film with the guest taken out, in r²SCAN at the searches' cutoff, in our DFT code, 3 runs (105 atoms): 84 to 113 s each on 4 vCPUs (AMD EPYC 9755).", "single points in r²SCAN, with the search for lower states, in our DFT code, 2 runs (105 atoms): 63 to 110 s each on 8 vCPUs (AMD EPYC 9755).", "single points in r²SCAN, then r²SCAN+rVV10, then PBEsol, with the search for lower states, in our DFT code, 4 runs (105 to 106 atoms): 123 to 186 s each on 8 vCPUs (AMD EPYC, AMD EPYC 9755).", "single points in HSE06, then DD-PBE0, with the search for lower states, in our DFT code, 2 runs (105 atoms): 32 to 37 s each on one H200.", "single points in HSE06, then DD-PBE0, with the search for lower states, in our DFT code, 2 runs (106 atoms): 27 to 29 s each on one H100.", "the free atom in r²SCAN, in our DFT code (1 atoms): 54 s on 8 vCPUs (AMD EPYC).", "the free atom in r²SCAN+rVV10, in our DFT code (1 atoms): 56 s on 8 vCPUs (AMD EPYC).", "the free atom in PBEsol, in our DFT code (1 atoms): 7 s on 8 vCPUs (AMD EPYC).", "the free atom in HSE06, in our DFT code (1 atoms): 33 s on 8 vCPUs (AMD EPYC).", "the free atom in DD-PBE0, in our DFT code (1 atoms): 71 s on 8 vCPUs (AMD EPYC).", "the guest's own crystal, relaxed in r²SCAN, in our DFT code (1 atoms): 35 s on 8 vCPUs (AMD EPYC).", "the guest's own crystal, relaxed in r²SCAN+rVV10, in our DFT code (1 atoms): 47 s on 8 vCPUs (AMD EPYC).", "the guest's own crystal, relaxed in PBEsol, in our DFT code (1 atoms): 14 s on 8 vCPUs (AMD EPYC)."]}